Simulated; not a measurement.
{"material": "amorphous Sc₀.₆Ti₀.₄O₁.₇ on Ge", "family": "amorphous insulators on silicon, germanium and other cubic channels", "design": {"channel": "Ge", "host": "Sc", "guest": "Ti", "share": 0.4, "nitrogen": 0}, "what": "one periodic stack of amorphous Sc₀.₆Ti₀.₄O₁.₇ and Ge(001), with two interfaces", "formula": "Sc28Ti19Ge88O96", "method": "A stack is periodic, with two abrupt interfaces on Ge(001), and has no native oxide, interlayer, hydrogen or fixed charge. The insulator has just enough extra anions to take the electrons of the faces' cut bonds. The insulator was melted and quenched between the faces by the learned potential PET-MAD, with every mass set to 25 u, under restraints that keep the channel whole, its back bonds free of anions, the anions apart and the film unpolarised. Then r²SCAN relaxed it for up to about eight steps at one k-point, with the channel's inner planes held, and lined up the two sides by the potentials at their atoms. The insulator's edges are medians over 6 cells of the glass alone, which PET-MAD quenched and r²SCAN relaxed. They are from PBE0 with 1/ε∞ of exact exchange, in one snapshot of PET-MAD's zero-point and 300 K vibrations. The channel's edges are HSE06's at r²SCAN's lattice, with the valence edge raised as spin–orbit coupling raises r²SCAN's. The code is our DFT code, but for the channel's lattice and spin–orbit shift and the glass's ε∞, which are VASP's.", "check_against_measurements": {"summary": "This method failed its check, against internal photoemission from one group on 12 channels and photoemission from seven groups on silicon. Between channels, a change in the insulator's conduction edge over the channel's valence edge was 0.68 eV off (root mean square), where 0.5 was allowed and predicting no change gives 0.70. A change of insulator was 0.69 eV off for electrons, against 0.64, and 0.87 for holes, against 0.92. Without silica, both were about twice as far off as predicting no change. Against internal photoemission, the conduction edges of insulators other than silica lay 0.5 eV too low on silicon, on average, and 0.5 eV too high on germanium. Barriers for holes were 0.7 eV too high on average, and Al₂O₃'s and HfO₂'s on silicon 0.9 to 2.3 eV too high. Nine of the alloy channels weren't compared, SiGe among them. The channel's gap, which the barrier for electrons subtracts, is unchecked, as are the density, the permittivity and the bonds.", "properties": {}}, "caveats": ["The potential feels no long-range field, and it sets where the ions near the interface end up, and so the interface's dipole. Melting eight pairs again in r²SCAN moved their mean barriers by up to 0.7 eV, and the standard errors leave that out.", "A stack has a gap if r²SCAN gives it over 0.3 eV at its one k-point. The others are averaged in, and the mean is unsound if they are the majority.", "By our own rule, a cell is partly crystallised if its cations' strongest Bragg peak is over half a perfect crystal's. Glassy ones have 0.15 to 0.4 of it, and some lie between.", "The hybrid's gaps of these glasses can miss those of real films by about 2 eV either way. Silica's is 9.9 eV against a measured 8.9 (Afanas'ev and Stesmans, 2000)."], "this_stack": {"electron_barrier_ev": 1.625, "hole_barrier_ev": 2.988, "r2scan_gap_at_one_k_point_ev": 0.86}, "mean_of_all_stacks": {"electron_barrier_ev": 1.758, "hole_barrier_ev": 2.856, "percent_with_a_gap": 90.0}, "partly_crystallised": false, "strongest_bragg_peak_of_the_cations": 0.205, "mean_atom_of_the_channel_faces": {"bonds_to_insulator_anions": 2.0, "bonds_to_insulator_cations": 0.0, "bonds_along_the_face": 0.0, "share_with_under_four_bonds": 0.062}, "largest_force_left_ev_angstrom": 0.108, "quench_ps": 14.1, "structure_from_learned_potential": {"lattice_angstrom": [[11.361, 0.0, 0.0], [0.0, 11.361, 0.0], [0.0, 0.0, 31.663]], "sites_fractional": [["Ge", 0.9941, 0.9809, 0.451], ["Ge", 0.2797, 0.2713, 0.4516], ["Ge", 0.986, 0.4793, 0.4523], ["Ge", 0.2714, 0.7634, 0.4492], ["Ge", 0.4738, 0.9816, 0.4401], ["Ge", 0.7852, 0.2529, 0.4529], ["Ge", 0.4926, 0.4718, 0.4439], ["Ge", 0.7739, 0.7762, 0.4548], ["Ge", 0.13, 0.3749, 0.4072], ["Ge", 0.3629, 0.1245, 0.4006], ["Ge", 0.1256, 0.8683, 0.4049], ["Ge", 0.3798, 0.6212, 0.4042], ["Ge", 0.6352, 0.3557, 0.405], ["Ge", 0.8885, 0.121, 0.4045], ["Ge", 0.6304, 0.871, 0.405], ["Ge", 0.8731, 0.6248, 0.4088], ["Ge", 0.0059, 0.2514, 0.3601], ["Ge", 0.241, 0.9963, 0.3581], ["Ge", 0.9984, 0.7447, 0.3609], ["Ge", 0.2489, 0.5011, 0.3602], ["Ge", 0.5001, 0.2454, 0.359], ["Ge", 0.7516, 0.003, 0.3606], ["Ge", 0.5038, 0.7484, 0.3597], ["Ge", 0.7491, 0.4986, 0.3617], ["Ge", 0.125, 0.125, 0.314], ["Ge", 0.375, 0.375, 0.314], ["Ge", 0.125, 0.625, 0.314], ["Ge", 0.375, 0.875, 0.314], ["Ge", 0.625, 0.125, 0.314], ["Ge", 0.875, 0.375, 0.314], ["Ge", 0.625, 0.625, 0.314], ["Ge", 0.875, 0.875, 0.314], ["Ge", 0.0, 0.0, 0.2691], ["Ge", 0.25, 0.25, 0.2691], ["Ge", 0.0, 0.5, 0.2691], ["Ge", 0.25, 0.75, 0.2691], ["Ge", 0.5, 0.0, 0.2691], ["Ge", 0.75, 0.25, 0.2691], ["Ge", 0.5, 0.5, 0.2691], ["Ge", 0.75, 0.75, 0.2691], ["Ge", 0.125, 0.375, 0.2243], ["Ge", 0.375, 0.125, 0.2243], ["Ge", 0.125, 0.875, 0.2243], ["Ge", 0.375, 0.625, 0.2243], ["Ge", 0.625, 0.375, 0.2243], ["Ge", 0.875, 0.125, 0.2243], ["Ge", 0.625, 0.875, 0.2243], ["Ge", 0.875, 0.625, 0.2243], ["Ge", 0.0, 0.25, 0.1794], ["Ge", 0.25, 0.0, 0.1794], ["Ge", 0.0, 0.75, 0.1794], ["Ge", 0.25, 0.5, 0.1794], ["Ge", 0.5, 0.25, 0.1794], ["Ge", 0.75, 0.0, 0.1794], ["Ge", 0.5, 0.75, 0.1794], ["Ge", 0.75, 0.5, 0.1794], ["Ge", 0.125, 0.125, 0.1346], ["Ge", 0.375, 0.375, 0.1346], ["Ge", 0.125, 0.625, 0.1346], ["Ge", 0.375, 0.875, 0.1346], ["Ge", 0.625, 0.125, 0.1346], ["Ge", 0.875, 0.375, 0.1346], ["Ge", 0.625, 0.625, 0.1346], ["Ge", 0.875, 0.875, 0.1346], ["Ge", 0.9964, 0.004, 0.0876], ["Ge", 0.251, 0.2497, 0.0883], ["Ge", 0.0095, 0.4982, 0.0861], ["Ge", 0.2551, 0.745, 0.0879], ["Ge", 0.5048, 0.9975, 0.0904], ["Ge", 0.751, 0.2511, 0.0901], ["Ge", 0.4986, 0.5076, 0.0866], ["Ge", 0.7492, 0.7526, 0.0861], ["Ge", 0.141, 0.3721, 0.0371], ["Ge", 0.3864, 0.1285, 0.0473], ["Ge", 0.1366, 0.8886, 0.0446], ["Ge", 0.359, 0.6103, 0.0376], ["Ge", 0.6416, 0.3865, 0.0452], ["Ge", 0.8626, 0.1243, 0.0426], ["Ge", 0.623, 0.8832, 0.0405], ["Ge", 0.878, 0.6223, 0.0414], ["Ge", 0.982, 0.2587, 0.0003], ["Ge", 0.287, 0.9919, 0.9991], ["Ge", 0.0214, 0.7472, 0.0058], ["Ge", 0.2924, 0.4125, 0.9744], ["Ge", 0.5193, 0.2528, 0.0061], ["Ge", 0.7131, 0.0376, 0.991], ["Ge", 0.4746, 0.7684, 0.0005], ["Ge", 0.7852, 0.4751, 0.9925], ["O", 0.8291, 0.5178, 0.7425], ["Sc", 0.5124, 0.7374, 0.7426], ["O", 0.3094, 0.3443, 0.7224], ["O", 0.3818, 0.8823, 0.9765], ["Sc", 0.1183, 0.855, 0.5984], ["O", 0.9435, 0.9145, 0.8555], ["Sc", 0.6558, 0.6601, 0.9158], ["O", 0.8155, 0.8482, 0.7764], ["O", 0.0962, 0.5463, 0.8804], ["Ti", 0.6, 0.9475, 0.596], ["O", 0.8903, 0.3667, 0.9759], ["Sc", 0.6893, 0.1933, 0.6736], ["O", 0.4758, 0.6383, 0.6319], ["O", 0.207, 0.9613, 0.6478], ["O", 0.2965, 0.4877, 0.5634], ["O", 0.0023, 0.2395, 0.547], ["Sc", 0.5984, 0.1242, 0.5273], ["O", 0.0143, 0.7878, 0.6479], ["O", 0.1766, 0.7971, 0.7124], ["Sc", 0.4741, 0.4594, 0.7238], ["O", 0.2832, 0.5924, 0.8445], ["Sc", 0.1704, 0.3695, 0.7669], ["O", 0.28, 0.5272, 0.9361], ["Ti", 0.3946, 0.2075, 0.7208], ["O", 0.925, 0.4857, 0.6625], ["Sc", 0.2426, 0.1199, 0.8178], ["Sc", 0.0692, 0.3992, 0.6606], ["Sc", 0.1423, 0.5998, 0.5498], ["O", 0.7702, 0.9897, 0.9434], ["Ti", 0.6524, 0.384, 0.5796], ["O", 0.0281, 0.4146, 0.8059], ["O", 0.4072, 0.1584, 0.7749], ["Ti", 0.8142, 0.6723, 0.7648], ["Ti", 0.7574, 0.1746, 0.8178], ["O", 0.6101, 0.8108, 0.6914], ["Sc", 0.4452, 0.2925, 0.8258], ["O", 0.8297, 0.0969, 0.7691], ["O", 0.3776, 0.8771, 0.4692], ["O", 0.2737, 0.7215, 0.5813], ["O", 0.6037, 0.5639, 0.6993], ["O", 0.0843, 0.2923, 0.8807], ["Sc", 0.1874, 0.6651, 0.9133], ["Ti", 0.4043, 0.6102, 0.582], ["O", 0.2647, 0.8142, 0.891], ["O", 0.9771, 0.0019, 0.6909], ["O", 0.529, 0.2824, 0.706], ["O", 0.2491, 0.3042, 0.9328], ["O", 0.5591, 0.6238, 0.8639], ["Ti", 0.5252, 0.9588, 0.684], ["O", 0.3857, 0.0816, 0.6806], ["O", 0.2465, 0.2331, 0.5041], ["Ti", 0.0129, 0.8366, 0.703], ["Ti", 0.9939, 0.0977, 0.6421], ["Sc", 0.2955, 0.7912, 0.8293], ["O", 0.0665, 0.0408, 0.4938], ["O", 0.6607, 0.6798, 0.7775], ["O", 0.0346, 0.3293, 0.725], ["O", 0.2331, 0.7217, 0.5006], ["O", 0.4797, 0.9867, 0.5575], ["Ti", 0.9767, 0.8341, 0.8105], ["Sc", 0.3598, 0.3228, 0.5478], ["O", 0.0731, 0.7112, 0.9573], ["Sc", 0.0824, 0.5865, 0.8204], ["O", 0.5817, 0.5414, 0.4814], ["Ti", 0.4398, 0.5531, 0.8336], ["O", 0.7114, 0.0292, 0.5632], ["O", 0.1793, 0.0741, 0.8761], ["O", 0.1218, 0.7618, 0.8177], ["O", 0.3109, 0.9593, 0.8132], ["Sc", 0.3525, 0.8372, 0.537], ["O", 0.4835, 0.9015, 0.8626], ["O", 0.0271, 0.4908, 0.5886], ["O", 0.8374, 0.313, 0.8003], ["O", 0.4815, 0.7075, 0.5425], ["O", 0.8446, 0.1479, 0.6328], ["O", 0.5349, 0.5032, 0.5672], ["O", 0.6063, 0.0632, 0.6395], ["Ti", 0.6194, 0.6967, 0.6483], ["O", 0.1988, 0.0739, 0.7347], ["O", 0.6975, 0.0108, 0.8277], ["O", 0.3971, 0.135, 0.858], ["O", 0.08, 0.2259, 0.6462], ["O", 0.293, 0.1924, 0.5823], ["O", 0.4412, 0.3615, 0.9759], ["O", 0.8825, 0.8816, 0.4693], ["Sc", 0.2341, 0.4202, 0.8794], ["O", 0.419, 0.4201, 0.8675], ["Sc", 0.1389, 0.1241, 0.5433], ["O", 0.4375, 0.7108, 0.8009], ["O", 0.654, 0.7983, 0.6036], ["O", 0.3912, 0.3757, 0.4719], ["Sc", 0.7917, 0.9531, 0.8831], ["O", 0.7866, 0.2999, 0.5663], ["O", 0.5389, 0.2764, 0.5542], ["O", 0.8639, 0.1725, 0.8608], ["O", 0.6482, 0.0438, 0.7166], ["O", 0.4042, 0.8846, 0.7183], ["O", 0.918, 0.668, 0.8091], ["O", 0.0388, 0.5126, 0.5034], ["Sc", 0.4945, 0.0309, 0.8192], ["O", 0.4746, 0.453, 0.787], ["Ti", 0.6299, 0.6107, 0.5293], ["O", 0.7549, 0.1718, 0.4984], ["O", 0.4609, 0.9075, 0.633], ["Ti", 0.2223, 0.6312, 0.7148], ["O", 0.9112, 0.7282, 0.7192], ["O", 0.0326, 0.7193, 0.5723], ["O", 0.0344, 0.1688, 0.9581], ["O", 0.6064, 0.1493, 0.9758], ["Ti", 0.7181, 0.9688, 0.7667], ["O", 0.7451, 0.5381, 0.9452], ["O", 0.1685, 0.5508, 0.7612], ["Sc", 0.8575, 0.1392, 0.5645], ["O", 0.7496, 0.5124, 0.5504], ["O", 0.1713, 0.5459, 0.6719], ["O", 0.605, 0.2153, 0.8192], ["O", 0.7202, 0.7944, 0.8793], ["O", 0.0278, 0.9193, 0.7638], ["O", 0.2608, 0.3135, 0.8183], ["O", 0.0678, 0.1795, 0.8001], ["Sc", 0.928, 0.401, 0.5452], ["Sc", 0.7517, 0.4758, 0.6789], ["Sc", 0.3338, 0.9768, 0.8944], ["Ti", 0.1546, 0.1753, 0.9209], ["Ti", 0.9857, 0.2732, 0.8373], ["O", 0.7155, 0.7303, 0.5031], ["O", 0.0169, 0.027, 0.5895], ["O", 0.6652, 0.3595, 0.6364], ["Ti", 0.8894, 0.3715, 0.7494], ["O", 0.2607, 0.0595, 0.9494], ["O", 0.5487, 0.7193, 0.9564], ["O", 0.8806, 0.371, 0.4731], ["O", 0.7911, 0.3084, 0.7102], ["O", 0.5271, 0.087, 0.4743], ["O", 0.5714, 0.8971, 0.778], ["O", 0.2387, 0.958, 0.5628], ["Sc", 0.0131, 0.0835, 0.7487], ["Sc", 0.9412, 0.6295, 0.6224], ["Sc", 0.3415, 0.0393, 0.6096], ["O", 0.3808, 0.6172, 0.7196], ["Ti", 0.2636, 0.9593, 0.7028], ["Sc", 0.5928, 0.7835, 0.8334], ["O", 0.7596, 0.6195, 0.6378]]}, "structure_after_r2scan": {"lattice_angstrom": [[11.361, 0.0, 0.0], [0.0, 11.361, 0.0], [0.0, 0.0, 31.663]], "sites_fractional": [["Ge", 0.9853, 0.9776, 0.4505], ["Ge", 0.2725, 0.2688, 0.4503], ["Ge", 0.979, 0.4767, 0.4519], ["Ge", 0.266, 0.7623, 0.4482], ["Ge", 0.4678, 0.9812, 0.4406], ["Ge", 0.7781, 0.2514, 0.4527], ["Ge", 0.485, 0.4701, 0.4445], ["Ge", 0.7679, 0.7739, 0.4542], ["Ge", 0.1248, 0.3746, 0.4069], ["Ge", 0.3606, 0.123, 0.4], ["Ge", 0.1212, 0.8684, 0.405], ["Ge", 0.3769, 0.6211, 0.4046], ["Ge", 0.6296, 0.3567, 0.4061], ["Ge", 0.8831, 0.1204, 0.4048], ["Ge", 0.6261, 0.8722, 0.4059], ["Ge", 0.8691, 0.6234, 0.4091], ["Ge", 0.0028, 0.2488, 0.3595], ["Ge", 0.2389, 0.9948, 0.3575], ["Ge", 0.9962, 0.7431, 0.3603], ["Ge", 0.2473, 0.5004, 0.3596], ["Ge", 0.4987, 0.2447, 0.3586], ["Ge", 0.749, 0.0012, 0.36], ["Ge", 0.5025, 0.7481, 0.3595], ["Ge", 0.7467, 0.4967, 0.3613], ["Ge", 0.125, 0.125, 0.314], ["Ge", 0.375, 0.375, 0.314], ["Ge", 0.125, 0.625, 0.314], ["Ge", 0.375, 0.875, 0.314], ["Ge", 0.625, 0.125, 0.314], ["Ge", 0.875, 0.375, 0.314], ["Ge", 0.625, 0.625, 0.314], ["Ge", 0.875, 0.875, 0.314], ["Ge", 0.0, 0.0, 0.2691], ["Ge", 0.25, 0.25, 0.2691], ["Ge", 0.0, 0.5, 0.2691], ["Ge", 0.25, 0.75, 0.2691], ["Ge", 0.5, 0.0, 0.2691], ["Ge", 0.75, 0.25, 0.2691], ["Ge", 0.5, 0.5, 0.2691], ["Ge", 0.75, 0.75, 0.2691], ["Ge", 0.125, 0.375, 0.2243], ["Ge", 0.375, 0.125, 0.2243], ["Ge", 0.125, 0.875, 0.2243], ["Ge", 0.375, 0.625, 0.2243], ["Ge", 0.625, 0.375, 0.2243], ["Ge", 0.875, 0.125, 0.2243], ["Ge", 0.625, 0.875, 0.2243], ["Ge", 0.875, 0.625, 0.2243], ["Ge", 0.0, 0.25, 0.1794], ["Ge", 0.25, 0.0, 0.1794], ["Ge", 0.0, 0.75, 0.1794], ["Ge", 0.25, 0.5, 0.1794], ["Ge", 0.5, 0.25, 0.1794], ["Ge", 0.75, 0.0, 0.1794], ["Ge", 0.5, 0.75, 0.1794], ["Ge", 0.75, 0.5, 0.1794], ["Ge", 0.125, 0.125, 0.1346], ["Ge", 0.375, 0.375, 0.1346], ["Ge", 0.125, 0.625, 0.1346], ["Ge", 0.375, 0.875, 0.1346], ["Ge", 0.625, 0.125, 0.1346], ["Ge", 0.875, 0.375, 0.1346], ["Ge", 0.625, 0.625, 0.1346], ["Ge", 0.875, 0.875, 0.1346], ["Ge", 0.9943, 0.0043, 0.0887], ["Ge", 0.2481, 0.2504, 0.0891], ["Ge", 0.0097, 0.4981, 0.0866], ["Ge", 0.2536, 0.7449, 0.0881], ["Ge", 0.5034, 0.9979, 0.0909], ["Ge", 0.7491, 0.2524, 0.0908], ["Ge", 0.4958, 0.5093, 0.0874], ["Ge", 0.7483, 0.7536, 0.0874], ["Ge", 0.136, 0.3685, 0.0371], ["Ge", 0.38, 0.1264, 0.0484], ["Ge", 0.1336, 0.8897, 0.0452], ["Ge", 0.3548, 0.6076, 0.0375], ["Ge", 0.6351, 0.3864, 0.0464], ["Ge", 0.8585, 0.1226, 0.0438], ["Ge", 0.6201, 0.8808, 0.0415], ["Ge", 0.8737, 0.6205, 0.043], ["Ge", 0.9751, 0.2574, 0.0025], ["Ge", 0.2821, 0.9911, 0.9997], ["Ge", 0.0212, 0.7428, 0.0082], ["Ge", 0.2836, 0.4117, 0.9757], ["Ge", 0.5119, 0.2514, 0.0084], ["Ge", 0.7074, 0.0371, 0.9936], ["Ge", 0.4705, 0.7664, 0.0036], ["Ge", 0.7791, 0.4755, 0.9949], ["O", 0.8091, 0.5175, 0.7415], ["Sc", 0.4887, 0.7458, 0.7455], ["O", 0.3022, 0.347, 0.7244], ["O", 0.376, 0.8788, 0.9803], ["Sc", 0.1005, 0.8573, 0.597], ["O", 0.9213, 0.9154, 0.8552], ["Sc", 0.6458, 0.6586, 0.9171], ["O", 0.7902, 0.845, 0.7784], ["O", 0.0794, 0.5432, 0.8815], ["Ti", 0.5841, 0.9496, 0.5966], ["O", 0.883, 0.3665, 0.9794], ["Sc", 0.6787, 0.1959, 0.6716], ["O", 0.4494, 0.6464, 0.6337], ["O", 0.1903, 0.962, 0.6469], ["O", 0.2874, 0.4893, 0.5623], ["O", 0.9907, 0.24, 0.5469], ["Sc", 0.5858, 0.127, 0.5279], ["O", 0.9934, 0.7862, 0.6463], ["O", 0.1552, 0.7954, 0.7118], ["Sc", 0.46, 0.4629, 0.7251], ["O", 0.2658, 0.5943, 0.8476], ["Sc", 0.1581, 0.3777, 0.7651], ["O", 0.2677, 0.5251, 0.9375], ["Ti", 0.3881, 0.2106, 0.7212], ["O", 0.9111, 0.4971, 0.6618], ["Sc", 0.2273, 0.1216, 0.8179], ["Sc", 0.0529, 0.407, 0.6546], ["Sc", 0.1318, 0.6016, 0.5484], ["O", 0.7621, 0.9894, 0.9455], ["Ti", 0.6423, 0.386, 0.5792], ["O", 0.0144, 0.4122, 0.806], ["O", 0.3924, 0.1588, 0.7751], ["Ti", 0.7892, 0.6714, 0.7638], ["Ti", 0.7427, 0.1769, 0.8172], ["O", 0.5876, 0.8099, 0.6933], ["Sc", 0.4285, 0.2976, 0.8254], ["O", 0.8132, 0.0933, 0.7694], ["O", 0.3701, 0.8764, 0.4689], ["O", 0.2588, 0.7229, 0.5801], ["O", 0.5879, 0.5624, 0.6973], ["O", 0.0712, 0.2893, 0.881], ["Sc", 0.1791, 0.6612, 0.9126], ["Ti", 0.3913, 0.6129, 0.5819], ["O", 0.2544, 0.8121, 0.8907], ["O", 0.9619, 0.0021, 0.6906], ["O", 0.5215, 0.2872, 0.7078], ["O", 0.2338, 0.3044, 0.9349], ["O", 0.5425, 0.627, 0.8662], ["Ti", 0.5074, 0.9599, 0.6843], ["O", 0.3674, 0.0842, 0.682], ["O", 0.2354, 0.2308, 0.5026], ["Ti", 0.9912, 0.8349, 0.7015], ["Ti", 0.9766, 0.0992, 0.6415], ["Sc", 0.2667, 0.7883, 0.8288], ["O", 0.0508, 0.0384, 0.4947], ["O", 0.6366, 0.6798, 0.7779], ["O", 0.0239, 0.3404, 0.724], ["O", 0.2231, 0.722, 0.4996], ["O", 0.4638, 0.9906, 0.5589], ["Ti", 0.9496, 0.8307, 0.8106], ["Sc", 0.3465, 0.3227, 0.546], ["O", 0.0714, 0.7073, 0.9596], ["Sc", 0.0552, 0.5835, 0.8216], ["O", 0.5664, 0.5326, 0.4859], ["Ti", 0.4232, 0.5572, 0.8356], ["O", 0.6966, 0.0315, 0.5643], ["O", 0.1644, 0.0756, 0.8768], ["O", 0.0942, 0.7586, 0.8204], ["O", 0.2969, 0.9589, 0.8198], ["Sc", 0.3382, 0.8376, 0.536], ["O", 0.482, 0.9175, 0.8672], ["O", 0.0162, 0.4895, 0.5893], ["O", 0.8251, 0.3107, 0.7981], ["O", 0.4694, 0.7096, 0.5429], ["O", 0.8275, 0.1476, 0.6322], ["O", 0.5298, 0.5118, 0.5723], ["O", 0.5895, 0.064, 0.6404], ["Ti", 0.5972, 0.6948, 0.6499], ["O", 0.1773, 0.063, 0.7372], ["O", 0.683, 0.0145, 0.8283], ["O", 0.3801, 0.1433, 0.8581], ["O", 0.0599, 0.2289, 0.6464], ["O", 0.2793, 0.1942, 0.5815], ["O", 0.4304, 0.3559, 0.9775], ["O", 0.875, 0.8789, 0.4701], ["Sc", 0.217, 0.4173, 0.8796], ["O", 0.4016, 0.4218, 0.8684], ["Sc", 0.1276, 0.1244, 0.5419], ["O", 0.4182, 0.7173, 0.8047], ["O", 0.6347, 0.8009, 0.6058], ["O", 0.3817, 0.3737, 0.4716], ["Sc", 0.7726, 0.956, 0.8844], ["O", 0.7753, 0.2989, 0.5658], ["O", 0.5264, 0.2818, 0.5538], ["O", 0.8473, 0.1756, 0.8608], ["O", 0.6292, 0.0428, 0.7173], ["O", 0.3846, 0.8872, 0.7197], ["O", 0.8923, 0.6639, 0.8088], ["O", 0.0291, 0.5113, 0.5034], ["Sc", 0.4866, 0.0406, 0.8219], ["O", 0.4592, 0.4591, 0.7887], ["Ti", 0.6194, 0.6121, 0.5304], ["O", 0.7455, 0.1692, 0.4983], ["O", 0.4418, 0.9112, 0.6339], ["Ti", 0.2068, 0.6323, 0.7153], ["O", 0.884, 0.7325, 0.7183], ["O", 0.0188, 0.7194, 0.5707], ["O", 0.0225, 0.1664, 0.9597], ["O", 0.6007, 0.1485, 0.979], ["Ti", 0.6985, 0.9694, 0.7668], ["O", 0.7367, 0.5391, 0.948], ["O", 0.1521, 0.5585, 0.7631], ["Sc", 0.8457, 0.1375, 0.5619], ["O", 0.7419, 0.5133, 0.5516], ["O", 0.1633, 0.5389, 0.6737], ["O", 0.5892, 0.2167, 0.8203], ["O", 0.7051, 0.7954, 0.8809], ["O", 0.0028, 0.9118, 0.7636], ["O", 0.2443, 0.3157, 0.8177], ["O", 0.0505, 0.1735, 0.8009], ["Sc", 0.9162, 0.4001, 0.544], ["Sc", 0.7381, 0.478, 0.6778], ["Sc", 0.3206, 0.9774, 0.8918], ["Ti", 0.1421, 0.1738, 0.9222], ["Ti", 0.9717, 0.2713, 0.8371], ["O", 0.7058, 0.7264, 0.5022], ["O", 0.0013, 0.0281, 0.589], ["O", 0.6547, 0.3567, 0.6359], ["Ti", 0.8779, 0.3733, 0.7475], ["O", 0.2512, 0.0563, 0.9499], ["O", 0.5426, 0.7167, 0.9589], ["O", 0.8719, 0.3703, 0.4734], ["O", 0.7833, 0.3073, 0.7079], ["O", 0.5085, 0.0873, 0.4769], ["O", 0.5512, 0.9015, 0.7807], ["O", 0.2236, 0.9589, 0.5624], ["Sc", 0.9947, 0.0766, 0.7497], ["Sc", 0.918, 0.6327, 0.6188], ["Sc", 0.3259, 0.0402, 0.6087], ["O", 0.3649, 0.6207, 0.723], ["Ti", 0.2456, 0.9599, 0.7022], ["Sc", 0.5742, 0.7886, 0.8361], ["O", 0.739, 0.6206, 0.6371]]}, "definitions": "The barrier for holes is the channel's valence edge less the insulator's, and that for electrons is the insulator's conduction edge less the channel's. By our own rule, the glass's valence edge passes over one filled level for every 20 anions, which in oxides usually puts it 0.2 to 0.7 eV under the highest, and with nitrogen can put it further. Its conduction edge passes over up to as many empty levels that are spread over fewer than ten atoms.", "run_times": ["r²SCAN and HSE06 on the channel's crystal in our DFT code (8 atoms): 44 s on 16 vCPUs (Intel Xeon).", "melt, quench and vibrations of the glass with PET-MAD, 6 runs (108 atoms): 1,281 to 2,616 s each on 4 vCPUs (AMD EPYC, Intel Xeon).", "r²SCAN relaxation of the glass in our DFT code, 6 runs (108 atoms): 129 to 663 s each on 16 vCPUs (AMD EPYC, Intel Xeon).", "levels of the glass in our DFT code, once with HSE06 and twice with dielectric-dependent PBE0, 6 runs (108 atoms): 391 to 522 s each on 16 vCPUs (AMD EPYC, Intel Xeon).", "melt and quench of the insulator on the channel with PET-MAD, 10 runs (231 atoms): 575 to 1,794 s each on 16 vCPUs (AMD EPYC, Intel Xeon).", "r²SCAN relaxation of the stack in our DFT code, 10 runs (231 atoms): 480 to 847 s each on 16 vCPUs (Intel Xeon)."]}